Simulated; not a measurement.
{"fragment": "SiH2I", "formula": "SiH2I", "covered_by": "I*, 10 in the cell, or 6.5 a nm²", "face": "TaSi₂(10-12)", "about": "Part of a network of reactions for the thermal atomic layer deposition of TaSi2 on itself. The slab was cut from the crystal at rev-vdW-DF2's lattice (a = 4.800, c = 6.586 Å), and is 7.6 Å thick, with its lowest 52% of atoms held and Si outermost. In rev-vdW-DF2 it had the lowest surface energy of 24 endings of 6 low-index faces that aren't polar, each in its smallest cell, at chemical potentials midway between those of the film's equilibria with its two neighbouring solids. In rev-vdW-DF2's tests of this slab with Cl, CO and an adatom, a finer k-mesh than the energies' moved an energy of adsorption by up to 0.009 eV (0.6%), a wider cell (where the site was the same) by 0.01 eV (0.7%), and more held layers by 0.06 eV (3.8%), where the percentages are of those energies' mean size.", "method": "Plane-wave PAW DFT in our DFT code. rev-vdW-DF2 made the structures and vibrations, from starts that learned potentials proposed, and r²SCAN+rVV10, optB88-vdW and RPBE are single points on those structures. optB88-vdW is close kin to rev-vdW-DF2, so their agreement shows little. RPBE has no dispersion, so it binds large fragments too weakly, to the slab and to each other. A star marks what is adsorbed. Energies are electronic, with no zero-point energy unless they say so. PET-MAD ran with D3 dispersion. The slab is Ta27Si60, with its lowest 45 atoms held, in a cell of 1.53 nm² by 25 Å, with a dipole correction. Its k-mesh is 2×2 shifted for structures and 3×3 shifted for energies, which are extrapolated from a Gaussian smearing of 0.2 eV. Each energy had a search for lower electronic states. rev-vdW-DF2's also tested for a magnet, and the other methods have spin only where it found one. In a bond or a structure the slab's atoms are marked (s) and the layer's (l), and z is from the slab's highest atom under the layer alone. Atoms count as bonded within 1.22 times the sum of their covalent radii plus 0.1 Å, and hollows of different stacking aren't told apart. Wavenumbers are with the slab held still, so by the reduced mass the stretch of a bond to one of its atoms is too low, by up to about half where that atom is much the lighter. The layer is held still too, so the stretch of a heavy atom's bond to one of its light atoms can be several times too low. The layer's copies are spectators, and whatever the equation names is added to them. Every structure has that same count, which stay whole on the slab but are arranged anew, and its energy is taken against the layer alone, as its own search arranged it, which needn't be the lowest way. What is added can squeeze the spectators into the rest of a small cell, which can cost more than on a wide face at this coverage. Only a metal atom that is added, bare or in a complex, may bond to spectators, and not if one of its ligands is their like. Any other bond to one counts as another species, and so as another step. Whether such a layer would form, or last at a process's temperature, isn't tested here.", "the_layer_alone_in_rev-vdW-DF2": {"copies_by_their_bonds": {"I to 1 Si and 1 Ta": 5, "I to 1 Si": 4, "I to 1 Ta": 1}, "it_rebuilds_the_face": "It moves atoms of the slab by up to about 0.8 Å."}, "known_errors": ["Against 9 binding energies of H, O and small molecules on Ru, Rh and Ir, derived from measurements, the mean absolute error was 0.33 eV (29% of the mean size) in rev-vdW-DF2, 0.49 (43%) in r²SCAN+rVV10, 0.33 (29%) in optB88-vdW and 0.29 (25%) in RPBE. In rev-vdW-DF2, all of them were too strong. RPBE's error is mostly that of NH₃ and two alkanes, which it binds too weakly or not at all. In rev-vdW-DF2, 7 differences between them of over 0.2 eV (0.61 on average) were 25% off, and 100% had the right sign. So rev-vdW-DF2 missed our pass mark (0.2 eV and 25%, with differences under 50% off and 85% right in sign). Trends between faces are barely tested. No measured case had a halogen, a precursor or a large ligand, or was on Mo or a compound.", "That check is of clean faces. Among spectators only two values were checked, water's binding among O on Ru and CO's barrier to burning among O on Rh (with 0.44 of a layer, against the measured 0.5), and the mean absolute error was 0.18 eV (20% of the mean size) in rev-vdW-DF2, 0.33 (37%) in r²SCAN+rVV10, 0.18 (21%) in optB88-vdW and 0.27 (30%) in RPBE. These are too few for a pass.", "A lower arrangement may exist. A fragment that is no step's reactant has seldom had such a start.", "Of 161 random states and tops on covered faces, a search twice as long from another seed found one lower by over 0.1 eV for 29 (18%), by 1.12 eV at most, and only a higher one for 25. It found one for 1 of the 2 that had none.", "In 14 random cases with no spin in the narrower cells, VASP's r²SCAN+rVV10 gave the saddles' heights over their two ends within 0.008 eV of this program's on average (1.0% of their mean size), and 0.04 eV at worst."], "search": "The learned potential PET-MAD relaxed 118 starts, and then 96 changes to the lowest. Some were set aside, as it bonded to a spectator (24 starts); two spectators came within bonding distance (16 starts); a spectator rose out of contact with the slab (14 starts); it broke up (6 starts); one of the slab's atoms left its site (2 starts). Another learned potential relaxed the lowest again. DFT relaxed 5 of the proposed structures.", "reaction": "SiH4(g) + HI(g) → SiH2I* + 1.5 H2(g)", "its_energy_eV": {"covered": {"rev-vdW-DF2": -0.3, "r²SCAN+rVV10": -0.26, "optB88-vdW": -0.2, "RPBE": 1.03, "range": "1.33 eV, 297% of their mean size (0.10 eV without RPBE)", "signs": "differ, but only by RPBE's"}, "clean": {"rev-vdW-DF2": -1.77, "r²SCAN+rVV10": -1.87, "optB88-vdW": -1.74, "RPBE": -0.98}}, "rise_from_the_clean_face_eV": {"rev-vdW-DF2": 1.47, "r²SCAN+rVV10": 1.61, "optB88-vdW": 1.54, "RPBE": 2.01, "range": "0.54 eV, 33% of their mean size (0.14 eV without RPBE)", "signs": "agree"}, "in_rev-vdW-DF2": {"bonded": "Si to 1 Si and 1 Ta; H to 1 Ta", "bonded_on_the_clean_face": "Si to 1 Si and 1 Ta; H to 1 Ta", "bonds_to_the_slab_Å": {"Si1–Si(s)": [2.28], "Si1–Ta(s)": [2.94], "H3–Ta(s)": [2.04]}, "own_bonds_Å": {"Si1–H2": 1.48, "Si1–H3": 1.6, "Si1–I4": 2.48}, "bader_charge_e": -0.13, "bader_charges_e": {"Si1": 1.57, "H2": -0.61, "H3": -0.62, "I4": -0.47}, "work_function_eV": {"the_layer_alone": 4.92, "with_it": 4.83}, "wavenumbers_cm-1": "28 45 73 182 264 378 441 599 701 1085 1569 2182", "to_the_nearest_spectators_Å": ["H2–I(l) 2.69", "H3–I(l) 2.95", "I4–I(l) 3.84"], "structure_Å": "Si1 0.00 0.00 1.37; H2 -1.43 -0.27 1.62; H3 0.55 -1.32 0.66; I4 1.03 0.09 3.62; Ta(s) 0.79 -0.89 -1.32; Si(s) 0.44 1.48 -0.30; I(l) -3.71 0.87 2.48; I(l) 1.12 -3.98 1.79; I(l) 4.33 -0.39 1.72"}, "notes_on_the_results": {"doubts": ["SiH2I*, with the layer, moves an atom of the slab by about 1.19 Å, so it doesn't simply lie on the face as that was cut."]}, "run_times": ["a search for a fragment's layers with the learned potential PET-MAD (103 atoms): 1,424 s on 16 vCPUs (AMD EPYC).", "anneals by molecular dynamics, and relaxations with a learned potential, and not DFT (97 atoms): 120 s on one shared H100.", "relaxations with a learned potential, and not DFT, 2 runs (97 to 101 atoms): 1 s each on one shared H100.", "rev-vdW-DF2 relaxation of a slab in our DFT code, 10 runs (97 to 101 atoms): 92 to 173 s each on 16 vCPUs (AMD EPYC, Intel Xeon).", "rev-vdW-DF2 single point on a slab in our DFT code, with a search for lower electronic states, 4 runs (97 to 101 atoms): 39 to 442 s each on 16 vCPUs (AMD EPYC).", "a search for a fragment's poses with the learned potential PET-MAD (91 atoms): 237 s on 16 vCPUs (AMD EPYC).", "a search for a fragment's poses among spectators with the learned potential PET-MAD (101 atoms): 837 s on 16 vCPUs (Intel Xeon).", "r²SCAN+rVV10 single point on a slab in our DFT code, with a search for lower electronic states, 2 runs (97 to 101 atoms): 289 to 325 s each on 16 vCPUs (AMD EPYC, Intel Xeon).", "optB88-vdW single point on a slab in our DFT code, with a search for lower electronic states, 2 runs (97 to 101 atoms): 73 to 102 s each on 16 vCPUs (AMD EPYC).", "RPBE single point on a slab in our DFT code, with a search for lower electronic states, 2 runs (97 to 101 atoms): 73 to 97 s each on 16 vCPUs (AMD EPYC).", "rev-vdW-DF2 force constants of an adsorbate by finite differences in our DFT code (101 atoms): 752 s on 16 vCPUs (AMD EPYC)."]}